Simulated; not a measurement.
{"formula": "Sr2AuGe", "space_group": "P4/mmm", "property": "optical response and colour of a metal", "method": {"name": "r²SCAN", "program": "dft", "known_error": "In our tests on 21 metals, its reflectance near 633 nm missed the measured one by 4 percentage points in the median, but by 19 to 28 in copper, TiN and AuAl₂, and in an earlier test by 38 in VN."}, "notes": ["The spectrum is that of independent particles, without local fields or spin–orbit coupling. The free electrons' damping isn't calculated, but taken as 0.1 eV. The transitions between bands are smeared by 0.1 eV, and their lifetimes, which would smooth peaks and dips, are left out.", "A reflectance is a flat surface's at normal incidence, and the colour is that of its mirror reflection in daylight. They and ε are means over polarisations. The film is free-standing and has that mean ε, and the sunlight is AM1.5G. The sphere is far smaller than the wavelength, and a value for a range is a mean over photon energy.", "r²SCAN puts the filled d bands of Au too high, so any transitions from them begin too low, in a true metal by some tenths of an eV.", "The lowest plasmon is taken as the first energy at which ε₁ rises through zero with an ε₂ under 2, or under 5 if that zero is sharp. The strongest peak of energy loss can lie far higher."], "values": {"unscreened_plasma_energy_of_free_electrons_eV": 4.0, "least_unscreened_plasma_energy_over_polarisations_eV": 3.08, "polarisation_of_plasmon_and_onset": "along c", "lowest_plasmon_eV": 2.38, "interband_onset_eV": null, "width_of_clear_window_above_plasmon_eV": 0.0, "reflectance_percent": {"450 nm": 38, "550 nm": 54, "633 nm": 62, "650 nm": 63}, "permittivity_at_633_nm": {"ε1": -7.3, "ε2": 9.7}, "interband_ε2": {"0.5 eV": 20, "0.75 eV": 32, "1 eV": 31, "1.25 eV": 27, "1.5 eV": 22, "2 eV": 9.1, "3 eV": 7.1, "5 eV": 4.3}, "plasmonic_quality_−ε1/ε2_at_633_nm": 0.76, "colour_CIELAB": {"L*": 78, "a*": 5, "b*": 15, "C*": 16}, "sunlight_absorbed_by_an_opaque_piece_percent": 40, "daylight_through_a_10_nm_film_percent": 48, "width_of_hyperbolic_range_eV": 0.0, "absorption_of_a_small_sphere_in_water_um2_per_um3": {"400 to 700 nm": 33, "700 to 1350 nm": 5.2}, "mean_interband_ε2_from_800_to_2500_nm": 28}, "structure": {"cell": {"a": 5.526, "c": 3.66}, "sites": [["Sr", "2e", 0, 0.5, 0.5], ["Au", "1a", 0, 0, 0], ["Ge", "1c", 0.5, 0.5, 0]], "relaxed_in": "r²SCAN", "starting_structure": "a calculated one from the Alexandria database"}, "ground_state": {"method": "r²SCAN", "program": "dft", "energy_above_hull_meV_per_atom": 106, "magnetic_order": "none"}, "notes_on_the_results": {"notes": ["The free electrons' plasma energy is 4.00 eV (3.1 across c and 5.4 along c). The plasmon is given for light polarised along c, where the crystal conducts best. With the transitions between bands, the lowest plasmon lies at 2.38 eV, where that polarisation's ε₁ rises through zero and ε₂, with the free electrons' part, is 2.7. With such a loss a zero counts only if its width is under a fifth of its energy, and this one's width is 0.27 eV, which depends on the assumed damping. By axis, the lowest plasmons are: none under 8 eV (a zero at 0.47 eV is too damped) across c and 2.38 eV along c.", "Up to 8 eV, the mean ε₂ of the transitions between bands has local peaks of 36 at 0.9 eV, 7.7 at 2.9 eV and 5.4 at 5.8 eV. For light polarised along c, the ε₂ of the transitions between bands is already over 1 at 0.3 eV, the lowest energy that is looked at, so no onset is given. It is over 1 at the plasmon, so no clear window, in which it would stay under 1, opens there.", "At 633 nm, depending on the polarisation, it reflects 64% across c and 57% along c, a contrast of 7 points.", "Between 0.5 and 5 eV, a small sphere of it in water absorbs with its most prominent peak at 4.56 eV, where its cross-section for each volume is 71 μm² per μm³ and ε is −0.39 + 4.7i for the polarisation that absorbs most. The sphere's plasmon needs ε₁ near −3.5 and a small ε₂.", "From 0.48 eV to 1.30 eV, ε₁ is negative for one polarisation and positive for another, and that is the widest of several such stretches. But to count as hyperbolic it has to be larger in size than ε₂ in both, and no such range is 0.05 eV wide. Within that stretch it comes nearest at 0.68 eV, where ε is 19 + 26i across c and −41 + 46i along c."]}, "run_times": {"this_property": ["r²SCAN single point with independent-particle optics (4 atoms, 512 k-points, 70 bands, k·p interpolation between the k-points): 61 s on 4 vCPUs (Intel Xeon)."]}}